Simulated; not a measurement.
{"step": "HCOOH* → HCOO* + H*", "covered_by": "CO*, 8 in the cell, or 7.1 a nm²", "face": "Mo(110)", "about": "Part of a network of reactions for the thermal atomic layer deposition of Mo on itself. The slab was cut from the crystal at rev-vdW-DF2's lattice (a = 3.149 Å), and is 6.7 Å thick, with its lowest 50% of atoms held. In rev-vdW-DF2's tests of this slab with Cl, CO and an adatom, a finer k-mesh than the energies' moved an energy of adsorption by up to 0.03 eV (1.5%), a wider cell (where the site was the same) by 0.02 eV (0.8%), and more held layers by 0.02 eV (0.9%), where the percentages are of those energies' mean size. ", "method": "Plane-wave PAW DFT in our DFT code. rev-vdW-DF2 made the structures and vibrations, from starts that learned potentials proposed, and r²SCAN+rVV10, optB88-vdW and RPBE are single points on those structures. optB88-vdW is close kin to rev-vdW-DF2, so their agreement shows little. RPBE has no dispersion, so it binds large fragments too weakly, to the slab and to each other. A star marks what is adsorbed. Energies are electronic, with no zero-point energy unless they say so. PET-MAD ran with D3 dispersion. The slab is Mo64, with its lowest 32 atoms held, in a cell of 1.12 nm² by 25 Å, with a dipole correction. Its k-mesh is 2×2 shifted for structures and 3×3 for energies, which are extrapolated from a Gaussian smearing of 0.2 eV. Each energy had a search for lower electronic states. rev-vdW-DF2's also tested for a magnet, and the other methods have spin only where it found one. In a bond or a structure the slab's atoms are marked (s) and the layer's (l), and z is from the slab's highest atom under the layer alone. Atoms count as bonded within 1.22 times the sum of their covalent radii plus 0.1 Å, and hollows of different stacking aren't told apart. Wavenumbers are with the slab held still, so by the reduced mass the stretch of a bond to one of its atoms is too low, by up to about half where that atom is much the lighter. The layer is held still too, so the stretch of a heavy atom's bond to one of its light atoms can be several times too low. The layer's copies are spectators, and whatever the equation names is added to them. Every structure has that same count, which stay whole on the slab but are arranged anew, and its energy is taken against the layer alone, as its own search arranged it, which needn't be the lowest way. What is added can squeeze the spectators into the rest of a small cell, which can cost more than on a wide face at this coverage. Only a metal atom that is added, bare or in a complex, may bond to spectators, and not if one of its ligands is their like. Any other bond to one counts as another species, and so as another step. Whether such a layer would form, or last at a process's temperature, isn't tested here. Each reactant and product is at its lowest found, in a cell of its own with the whole layer.", "the_layer_alone_in_rev-vdW-DF2": {"copies_by_their_bonds": {"C to 3 Mo": 8}}, "search": "The learned potential PET-MAD began 18 scans and 40 guesses with the bonds half made, tried tops in 112 further arrangements of the spectators, and refined the lowest. DFT tried 3 of its lowest paths, and a lower one may exist. Moves between sites, of the spectators too, are taken to be faster than the step.", "known_errors": ["Against 15 barriers of small molecules on Ru, Rh, Ir and NiAl, derived from measurements (three are those of functionals that match molecular beams, one of them RPBE), the mean absolute error was 0.41 eV (46% of the mean size) in rev-vdW-DF2, 0.50 (55%) in r²SCAN+rVV10, 0.35 (39%) in optB88-vdW and 0.16 (18%) in RPBE. On average rev-vdW-DF2 put the 7 from the gas 0.56 eV (77%) too low, the 5 splittings on the surface 0.29 eV (31%) too low and the 3 recombinations 0.28 eV (22%) too high. In rev-vdW-DF2, 29 differences between them of over 0.2 eV (0.87 on average) were 58% off, and 86% had the right sign. So rev-vdW-DF2 missed our pass mark (0.2 eV and 25%, with differences under 50% off and 85% right in sign). RPBE met it. Trends between faces are barely tested. No measured case had a halogen, a precursor or a large ligand, or was on Mo or a silicide.", "That check is of clean faces. Among spectators only two values were checked, water's binding among O on Ru and CO's barrier to burning among O on Rh (with 0.44 of a layer, against the measured 0.5), and the mean absolute error was 0.18 eV (20% of the mean size) in rev-vdW-DF2, 0.33 (37%) in r²SCAN+rVV10, 0.18 (21%) in optB88-vdW and 0.27 (30%) in RPBE. These are too few for a pass.", "A lower arrangement may exist. A fragment that is no step's reactant has seldom had such a start.", "Of 161 random states and tops on covered faces, a search twice as long from another seed found one lower by over 0.1 eV for 29 (18%), by 1.12 eV at most, and only a higher one for 25. It found one for 1 of the 2 that had none.", "In 14 random cases with no spin in the narrower cells, VASP's r²SCAN+rVV10 gave the saddles' heights over their two ends within 0.008 eV of this program's on average (1.0% of their mean size), and 0.04 eV at worst."], "outcome": "The top is a saddle that was converged on DFT's forces, with a negative curvature along its mode. DFT relaxations from its two sides gave the structures before and after it. Those could stop at 0.05 eV/Å, so either may be a shelf and no true minimum.", "top_above_the_reactants_eV": {"covered": {"rev-vdW-DF2": 0.64, "r²SCAN+rVV10": 0.77, "optB88-vdW": 0.66, "RPBE": 0.44, "range": "0.33 eV, 53% of their mean size (0.13 eV without RPBE)"}, "clean": {"rev-vdW-DF2": 0.6, "r²SCAN+rVV10": 0.62, "optB88-vdW": 0.68, "RPBE": 0.6}}, "top_above_the_free_molecule_eV": {"covered": {"rev-vdW-DF2": -0.79, "r²SCAN+rVV10": -0.95, "optB88-vdW": -0.91, "RPBE": 0.24, "range": "1.19 eV, 165% of their mean size (0.16 eV without RPBE)", "signs": "differ, but only by RPBE's"}, "clean": {"rev-vdW-DF2": -1.09, "r²SCAN+rVV10": -1.32, "optB88-vdW": -1.04, "RPBE": -0.07}}, "top_above_the_products_eV": {"covered": {"rev-vdW-DF2": 1.45, "r²SCAN+rVV10": 1.66, "optB88-vdW": 1.55, "RPBE": 1.35, "range": "0.31 eV, 21% of their mean size (0.21 eV without RPBE)"}, "clean": {"rev-vdW-DF2": 1.74, "r²SCAN+rVV10": 1.86, "optB88-vdW": 1.79, "RPBE": 1.66}}, "reaction_energy_eV": {"covered": {"rev-vdW-DF2": -0.81, "r²SCAN+rVV10": -0.89, "optB88-vdW": -0.89, "RPBE": -0.91, "range": "0.10 eV, 11% of their mean size (0.08 eV without RPBE)", "signs": "agree"}, "clean": {"rev-vdW-DF2": -1.14, "r²SCAN+rVV10": -1.24, "optB88-vdW": -1.11, "RPBE": -1.06}}, "rise_of_the_top_from_the_clean_face_eV": {"rev-vdW-DF2": 0.3, "r²SCAN+rVV10": 0.36, "optB88-vdW": 0.14, "RPBE": 0.31, "range": "0.22 eV, 79% of their mean size (0.22 eV without RPBE)", "signs": "agree"}, "rates": {"about": "By transition-state theory, at kT/h over the highest in free energy of the top and the two sides, with no tunnelling, diffusion or count of equivalent paths. Where two fragments meet, a constant is per site, and is to be multiplied by both coverages. The adsorbate's atoms vibrate harmonically on a rigid slab, with imaginary modes and those under 50 cm⁻¹ raised to that, which understates the entropy of what is loosely bound. They leave out the layer's own vibrations and the entropy of its arrangements.", "°C": [200, 300, 400], "forward": {"rev-vdW-DF2_zero_point_change_to_the_top_eV": -0.18, "rev-vdW-DF2_prefactor_over_the_top_at_300_°C_per_s": "1.0e+13", "log10_rate_constant_per_s": {"rev-vdW-DF2": [8.1, 9.0, 9.6], "r²SCAN+rVV10": [6.6, 7.8, 8.6], "optB88-vdW": [7.9, 8.8, 9.5], "RPBE": [10.2, 10.7, 11.1], "range": [3.6, 2.9, 2.5], "range_without_RPBE": [1.5, 1.2, 1.0]}}, "backward": {"rev-vdW-DF2_zero_point_change_to_the_top_eV": -0.1, "rev-vdW-DF2_prefactor_over_the_top_at_300_°C_per_s": "6.5e+12", "log10_rate_constant_per_s": {"rev-vdW-DF2": [-1.6, 1.0, 2.8], "r²SCAN+rVV10": [-3.9, -0.9, 1.2], "optB88-vdW": [-2.7, 0.1, 2.0], "RPBE": [-0.6, 1.8, 3.5], "range": [3.3, 2.7, 2.3], "range_without_RPBE": [2.3, 1.9, 1.6]}}, "from_the_gas": {"about": "Of an ideal gas that is trapped at every collision, and then either leaves or takes this step, on 15 sites a nm². It assumes a free way to where the path begins, which may be a ready hole in the layer, so the real chance may be orders of magnitude lower.", "collisions_per_site_and_s_at_10_Pa": [12000.0, 11000.0, 10000.0], "log10_chance_per_collision_if_the_way_in_is_free": {"rev-vdW-DF2": [0.0, 0.0, 0.0], "r²SCAN+rVV10": [0.0, 0.0, 0.0], "optB88-vdW": [0.0, 0.0, 0.0], "RPBE": [-6.1, -5.8, -5.6], "range": [6.1, 5.8, 5.6], "range_without_RPBE": [0.0, 0.0, 0.0]}}}, "in_rev-vdW-DF2": {"apart": {"HCOOH*": "O to 2 Mo; C to 3 Mo; O to 1 Mo", "H*": "H to 3 Mo", "HCOO*": "O to 1 Mo (×2)"}, "along_the_path": {"before": {"eV_against_the_top_on_the_structures_mesh": -0.59, "parting_O4–H5_Å": 0.98, "bonded": "O to 2 Mo; C to 3 Mo; O to 1 Mo"}, "top": {"eV_against_the_top_on_the_structures_mesh": 0.0, "parting_O4–H5_Å": 1.29, "bonded": "O to 2 Mo; C to 2 Mo; O to 1 Mo; H to 1 Mo"}, "after": {"eV_against_the_top_on_the_structures_mesh": -1.46, "parting_O4–H5_Å": 2.76, "bonded": "O to 2 Mo; C to 2 Mo; O to 1 Mo; H to 3 Mo"}}, "at_the_top": {"bonds_to_the_slab_Å": {"O1–Mo(s)": [2.11, 2.2], "C2–Mo(s)": [2.36, 2.6], "O4–Mo(s)": [2.15], "H5–Mo(s)": [2.09]}, "own_bonds_Å": {"O1–C2": 1.39, "C2–H3": 1.1, "C2–O4": 1.37}, "bader_charge_e": -1.01, "bader_charges_e": {"O1": -1.06, "C2": 0.77, "H3": 0.13, "O4": -0.97, "H5": 0.12}, "work_function_eV": {"the_layer_alone": 6.35, "with_it": 6.13}, "wavenumbers_cm-1": "1360i 148 164 260 308 383 476 617 845 865 1034 1077 1114 1258 3007", "to_the_nearest_spectators_Å": ["H3–O(l) 2.52", "O1–C(l) 3.00", "O4–O(l) 3.06"], "structure_Å": "O1 0.00 0.00 1.54; C2 1.35 0.18 1.80; H3 1.76 -0.49 2.57; O4 1.70 1.49 2.01; H5 0.90 2.19 1.29; Mo(s) 0.33 -1.24 -0.13; Mo(s) -0.65 1.31 -0.10; Mo(s) 2.24 1.32 -0.06; O(l) 3.10 -2.61 2.80; C(l) -2.72 1.23 1.85; O(l) 1.85 4.53 2.30"}}, "doubts": ["The barrier to getting through the layer from the gas has no estimate here, and may be what limits this step."], "run_times": ["a search for a fragment's layers with the learned potential PET-MAD (104 atoms): 2,762 s on 16 vCPUs (AMD EPYC).", "anneals by molecular dynamics, and relaxations with a learned potential, and not DFT (80 atoms): 121 s on one shared H100.", "relaxations with a learned potential, and not DFT (80 atoms): 1 s on one shared H100.", "rev-vdW-DF2 relaxation of a slab in our DFT code, 5 runs (80 atoms): 62 to 767 s each on 16 vCPUs (AMD EPYC, Intel Xeon).", "rev-vdW-DF2 single point on a slab in our DFT code, with a search for lower electronic states, 4 runs (80 to 85 atoms): 94 to 672 s each on 16 vCPUs (AMD EPYC, Intel Xeon).", "a search for a fragment's poses with the learned potential PET-MAD (69 atoms): 295 s on 16 vCPUs (AMD EPYC).", "a search for a step's saddles with the learned potential PET-MAD, 2 runs (69 to 85 atoms): 692 to 1,578 s each on 16 vCPUs (AMD EPYC).", "a search for a fragment's poses among spectators with the learned potential PET-MAD (85 atoms): 422 s on 16 vCPUs (Intel Xeon).", "rev-vdW-DF2 search for a saddle and its ends in our DFT code, with the learned potential PET-MAD choosing the steps (85 atoms): 1,095 s on 16 vCPUs (AMD EPYC).", "r²SCAN+rVV10 single point on a slab in our DFT code, with a search for lower electronic states, 2 runs (80 to 85 atoms): 185 to 292 s each on 16 vCPUs (AMD EPYC, Intel Xeon).", "optB88-vdW single point on a slab in our DFT code, with a search for lower electronic states, 2 runs (80 to 85 atoms): 76 to 283 s each on 16 vCPUs (Intel Xeon).", "RPBE single point on a slab in our DFT code, with a search for lower electronic states, 2 runs (80 to 85 atoms): 39 to 57 s each on 16 vCPUs (AMD EPYC).", "rev-vdW-DF2 force constants of an adsorbate by finite differences in our DFT code (85 atoms): 650 s on 16 vCPUs (Intel Xeon)."]}